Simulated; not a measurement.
{"formula": "Ba6PdN2", "space_group": "C2/m", "property": "Bader charges", "method": {"name": "r²SCAN+rVV10, with Bader's analysis of the density", "program": "our DFT code", "known_error": "In our tests on over 100 crystals, our DFT code's and VASP's mean charges of an element differed by 0.01 e in the median, and by about 0.3 e at most, in perchlorates, where our DFT code's match a calculation with all the electrons."}, "notes": ["Sites are numbered by element in the order of the structure's list, and are given only where an element's atoms differ by 0.05 e or more.", "A Bader charge is not an oxidation state: in a salt it's usually smaller, and in an alloy it also counts how the atoms share the space.", "Our own script averages the atoms' charges, and gives any maximum of the density on a bond between two like atoms of a non-metal or metalloid to those atoms."], "caution": "Some of these results are doubtful; see the notes after them.", "structure": {"cell": {"a": 15.244, "b": 4.804, "c": 10.171, "beta": 103.33}, "sites": [["Ba", "4i", 0.1102, 0, 0.736], ["Ba", "4i", 0.1793, 0, 0.3919], ["Ba", "4i", 0.3659, 0, 0.8961], ["Pd", "2a", 0, 0, 0], ["N", "4i", 0.2525, 0, 0.6595]], "relaxed_in": "r²SCAN+rVV10", "starting_structure": "a calculated one from the Alexandria database"}, "values": {"mean_charges_e": null}, "ground_state": {"method": "r²SCAN+rVV10", "program": "our DFT code", "energy_above_hull_meV_per_atom": 103, "magnetic_order": "ferromagnetic", "kind_of_order_is_decided_in_this_method": false}, "notes_on_the_results": {"notes": ["A run for this analysis departs from the ground state's: a moment differs by 0.30 μB. So one of the two isn't converged, or they are in different states. For that reason its figures, which follow, don't count as the crystal's values.", "Bader charges, in e, as each element's mean: Ba +0.90, Pd −1.71 and N −1.85.", "Where an element's atoms differ, their charges by site are: Ba1 +0.67, Ba2 +1.20 and Ba3 +0.84.", "The atoms' regions have mean volumes, in Å³, of: Ba 44.4, Pd 48.0 and N 24.0.", "The remaining notes are on the crystal's structure and ground state.", "The magnetic order is undecided, since no order with opposed spins was tried. DFT often gives a metal weak moments that the real one lacks, so this one's may not be real."]}, "run_times": {"this_property": ["Our DFT code, r²SCAN+rVV10 single point with Bader charges (9 atoms, 288 k-points, spin-polarised): 1.9 min on 16 vCPUs (Intel Xeon)."]}}